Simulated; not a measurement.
{"formula": "Na2NiIrO4", "space_group": "P2/m", "property": "band gap", "method": {"name": "HSE06, without phonons or spin–orbit coupling", "program": "dft", "known_error": "In our tests on 44 magnetic insulators of 3d metals, HSE06 missed the measured gap, mostly an edge of absorption, by 0.7 eV on average, and was usually too wide."}, "notes": ["Whether the gap is direct is judged in the zone of the magnetic cell, which is 4 times as large as the crystal's primitive cell and folds its bands.", "Spin–orbit coupling, which is left out, may change this gap.", "An atomic sphere holds only a third to three quarters of a 4d or 5d ion's spin.", "The remaining notes are on the crystal's structure and ground state.", "The magnetic orders were compared without spin–orbit coupling, which is strong on Ir, and can change which is lowest.", "r²SCAN+U can choose the wrong magnetic order, or give one to a crystal that really has none."], "caution": "Some of these results are doubtful; see the notes after them.", "values": {"band_gap_eV": 1.49, "gap_type": "indirect", "least_direct_gap_eV": 1.65, "band_gap_with_spin_orbit_eV": null, "sizes_of_the_largest_moments_within_atomic_spheres_μB": {"Ni": 1.68, "Ir": 0.49}}, "structure": {"cell": {"a": 5.324, "b": 3.122, "c": 5.458, "beta": 109.41}, "sites": [["Na", "1a", 0, 0, 0], ["Na", "1e", 0.5, 0.5, 0], ["Ni", "1f", 0, 0.5, 0.5], ["Ir", "1g", 0.5, 0, 0.5], ["O", "2m", 0.2423, 0, 0.6981], ["O", "2n", 0.276, 0.5, 0.2977]], "relaxed_in": "r²SCAN+U (U = 2.4 eV on Ni)", "starting_structure": "a calculated one, made by putting other elements into a structure from the Materials Project or the Crystallography Open Database and relaxing it with the learned potential PET-OMat"}, "ground_state": {"method": "r²SCAN+U", "program": "dft", "energy_above_hull_meV_per_atom": 3, "band_gap_eV": 0.22, "band_gap_with_spin_orbit_eV": 0.21, "magnetic_order": "antiferromagnetic"}, "notes_on_the_results": {"notes": ["HSE06 can hold up moments and open a false gap in a compound of a 4d or 5d metal that is really a metal, as many ruthenates and molybdates are.", "HSE06 with spin–orbit coupling isn't set up here for magnets. The change that the coupling makes in r²SCAN+U would leave a gap of 1.48 eV, but what it does to this partly filled shell there needn't hold in HSE06.", "The remaining notes are on the crystal's structure and ground state.", "In its magnetic order, a distortion shifts atoms by up to 0.05 Å, which is averaged out in the structure that is given.", "The ground state's band edges weren't searched for again with spin–orbit coupling, so its gap with that may be too wide."]}, "run_times": {"this_property": ["HSE06 single point with band energies, 2 runs (32 atoms, 24 k-points, spin-polarised): 93 s (bands at 5 k-points) and 99 s (bands at 2 k-points) on 16 vCPUs (AMD EPYC)."]}}